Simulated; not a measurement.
{"material": "amorphous B₀.₇Sc₀.₃O₀.₉₁N₀.₃₉ on GaN", "family": "amorphous insulators on GaN and silicon carbide", "design": {"channel": "GaN", "host": "B", "guest": "Sc", "share": 0.3, "nitrogen": 0.3}, "what": "one cell of amorphous B₀.₇Sc₀.₃O₀.₉₁N₀.₃₉", "formula": "Sc17B39N22O51", "method": "Quenched from the melt with the learned potential PET-MAD, which also gave the vibrations, and relaxed with its cell in r²SCAN (our DFT code). The gap with vibrations is from one snapshot, so its difference from the gap at rest is noisy. A gap is at Γ. It passes over one filled level for every 20 anions, and up to as many empty ones that are spread over fewer than ten atoms. The optical permittivity is from r²SCAN in VASP.", "check_against_measurements": {"summary": "Barriers for holes were compared with 18 photoemission values from three groups, mostly of simple oxides on GaN. A change of insulator within one group's values was 0.63 eV off, against 1.03 eV for predicting no change, but among the metal oxides alone it was hardly better than predicting no change. Barriers for electrons failed the same check (1.6 eV off, no better than no change), and oxynitrides, the interface's own dipole and the other properties are unchecked.", "properties": {"barrier for holes": {"bar": "missed, with an error in a change of 0.63 eV, where 0.5 was allowed and predicting no change gives 1.03", "least_change_taken_as_resolved": "0.65 eV"}}, "failed": {"barrier for electrons": "an error in a change of 1.63 eV, against a bar of 0.50 and 1.60 for predicting no change"}}, "known_limit": "Against 12 measured cases on GaN and SiC, ten of this method's conduction edges were within about 0.8 eV, as often high as low. MgO's was about 3 eV too low, and that of an oxide of Al and Ti 1.5 eV too high. So a change in the barrier for electrons between insulators was no better than predicting none.", "caveats": ["By our own rule, a cell is partly crystallised if its cations' strongest Bragg peak is over half a perfect crystal's. Glassy ones have 0.15 to 0.4 of it, and some lie between.", "The hybrid's gaps of these glasses can miss those of real films by about 2 eV either way. Silica's is 9.9 eV against a measured 8.9 (Afanas'ev and Stesmans, 2000), and MgO's barriers on GaN are 2.3 eV for holes and 0.1 for electrons, against a measured 1.2 and 2.8 (Supardan and colleagues, 2019)."], "quench_ps": 14.4, "partly_crystallised": false, "density_g_cm3": 2.528, "optical_permittivity_zz": 3.355, "gap_ev": {"r2scan": 3.887, "hse06": 4.996, "dielectric_dependent_pbe0": 6.04, "dielectric_dependent_pbe0_with_vibrations": 6.002}, "cations": {"B": {"anions_around": 3.103, "median_bond_angstrom": 1.423}, "Sc": {"anions_around": 6.0, "median_bond_angstrom": 2.163}}, "largest_force_left_ev_angstrom": 0.041, "structure_from_learned_potential": {"lattice_angstrom": [[11.507, 0.0, 0.0], [0.0, 11.507, 0.0], [0.0, 0.0, 11.507]], "sites_fractional": [["O", 0.972, 0.0871, 0.9997], ["Sc", 0.2062, 0.3917, 0.9879], ["O", 0.6385, 0.8114, 0.3853], ["B", 0.332, 0.1406, 0.0085], ["O", 0.6576, 0.2053, 0.5103], ["O", 0.2087, 0.4144, 0.1847], ["O", 0.2493, 0.8509, 0.1037], ["O", 0.5308, 0.5885, 0.3572], ["B", 0.569, 0.4829, 0.6561], ["B", 0.621, 0.9422, 0.8042], ["O", 0.7697, 0.9858, 0.4862], ["O", 0.0648, 0.0962, 0.2728], ["N", 0.2431, 0.0444, 0.0023], ["O", 0.4809, 0.8151, 0.0602], ["Sc", 0.7164, 0.4641, 0.065], ["O", 0.7369, 0.2634, 0.2842], ["B", 0.8879, 0.5579, 0.5222], ["O", 0.9876, 0.3207, 0.2573], ["B", 0.2614, 0.9457, 0.6877], ["B", 0.4676, 0.9604, 0.641], ["B", 0.4397, 0.5764, 0.2845], ["B", 0.2858, 0.9619, 0.3141], ["Sc", 0.8801, 0.4659, 0.8057], ["B", 0.6043, 0.4356, 0.8677], ["B", 0.1866, 0.2876, 0.4446], ["B", 0.4412, 0.9583, 0.4677], ["N", 0.6833, 0.011, 0.8954], ["B", 0.9629, 0.5043, 0.0632], ["Sc", 0.6141, 0.1668, 0.9314], ["B", 0.882, 0.0667, 0.0671], ["O", 0.9463, 0.2472, 0.5026], ["N", 0.6241, 0.3714, 0.6352], ["O", 0.2469, 0.2361, 0.3591], ["O", 0.8916, 0.5133, 0.6324], ["B", 0.6374, 0.321, 0.5208], ["O", 0.438, 0.1153, 0.9589], ["O", 0.8363, 0.8587, 0.3348], ["O", 0.3762, 0.288, 0.72], ["N", 0.6861, 0.8177, 0.9928], ["B", 0.3188, 0.4549, 0.1826], ["Sc", 0.3306, 0.7045, 0.0434], ["N", 0.3749, 0.8866, 0.6967], ["N", 0.2902, 0.7869, 0.8593], ["O", 0.8705, 0.809, 0.8333], ["B", 0.0292, 0.1857, 0.5686], ["B", 0.426, 0.6381, 0.5887], ["B", 0.9302, 0.7452, 0.5462], ["B", 0.6685, 0.3703, 0.3075], ["O", 0.1447, 0.2737, 0.8578], ["B", 0.9909, 0.8252, 0.8352], ["O", 0.1369, 0.4319, 0.7175], ["O", 0.8106, 0.9732, 0.0633], ["O", 0.5278, 0.8727, 0.8679], ["O", 0.2829, 0.0276, 0.2074], ["Sc", 0.5171, 0.8009, 0.2488], ["N", 0.7001, 0.8852, 0.7158], ["Sc", 0.2962, 0.1687, 0.6379], ["O", 0.8942, 0.3967, 0.085], ["O", 0.1537, 0.4037, 0.44], ["Sc", 0.1911, 0.2046, 0.2], ["B", 0.0875, 0.3443, 0.7799], ["O", 0.6558, 0.4418, 0.2195], ["B", 0.9818, 0.3264, 0.1356], ["B", 0.254, 0.9663, 0.103], ["Sc", 0.0165, 0.9496, 0.6145], ["O", 0.5298, 0.9083, 0.5414], ["N", 0.6225, 0.4007, 0.4227], ["O", 0.8495, 0.1453, 0.1659], ["N", 0.5191, 0.5486, 0.5601], ["B", 0.1905, 0.7174, 0.8838], ["O", 0.3041, 0.2429, 0.0616], ["O", 0.0317, 0.9325, 0.8015], ["O", 0.3463, 0.6817, 0.5129], ["O", 0.4007, 0.0425, 0.5514], ["N", 0.1765, 0.9325, 0.3655], ["N", 0.0656, 0.7311, 0.8644], ["O", 0.9505, 0.5023, 0.4395], ["O", 0.4319, 0.6034, 0.9186], ["B", 0.4288, 0.3323, 0.8123], ["O", 0.7027, 0.2016, 0.7466], ["N", 0.4182, 0.6706, 0.7131], ["N", 0.8825, 0.8276, 0.6241], ["B", 0.5577, 0.5102, 0.4453], ["B", 0.7323, 0.9343, 0.9802], ["O", 0.1845, 0.8969, 0.6112], ["O", 0.0723, 0.2864, 0.0754], ["B", 0.6293, 0.2923, 0.732], ["O", 0.8417, 0.6678, 0.5024], ["O", 0.6848, 0.2388, 0.0775], ["N", 0.2452, 0.0475, 0.7553], ["N", 0.69, 0.7673, 0.1987], ["Sc", 0.7036, 0.8244, 0.5441], ["B", 0.7284, 0.8097, 0.3034], ["B", 0.4349, 0.4856, 0.9713], ["O", 0.9965, 0.112, 0.6544], ["B", 0.3615, 0.7746, 0.7551], ["O", 0.3819, 0.4724, 0.2802], ["B", 0.8144, 0.8399, 0.7328], ["B", 0.067, 0.6202, 0.9279], ["B", 0.5644, 0.8304, 0.9761], ["N", 0.1478, 0.2245, 0.5504], ["N", 0.398, 0.9228, 0.3603], ["N", 0.5599, 0.5205, 0.7749], ["Sc", 0.0615, 0.4746, 0.3035], ["B", 0.4716, 0.6018, 0.8026], ["O", 0.0417, 0.7436, 0.5085], ["N", 0.5537, 0.3149, 0.8317], ["B", 0.8582, 0.9473, 0.4128], ["N", 0.1893, 0.6112, 0.9592], ["N", 0.9829, 0.5294, 0.9442], ["Sc", 0.6933, 0.0823, 0.6213], ["Sc", 0.0344, 0.4013, 0.5786], ["O", 0.7549, 0.6257, 0.0554], ["B", 0.7491, 0.2161, 0.1712], ["Sc", 0.9165, 0.175, 0.3451], ["O", 0.4041, 0.6686, 0.2187], ["O", 0.3593, 0.4908, 0.0741], ["Sc", 0.2112, 0.7889, 0.4763], ["B", 0.0737, 0.0021, 0.3493], ["O", 0.5543, 0.4569, 0.9855], ["O", 0.3714, 0.4021, 0.8941], ["B", 0.7194, 0.7342, 0.0838], ["Sc", 0.0989, 0.0847, 0.8789], ["Sc", 0.3625, 0.9625, 0.8759], ["O", 0.7298, 0.4311, 0.8812], ["N", 0.9697, 0.0006, 0.4242], ["O", 0.9693, 0.3277, 0.7556], ["O", 0.0074, 0.5514, 0.1604], ["O", 0.5412, 0.0226, 0.721]]}, "structure_after_r2scan": {"lattice_angstrom": [[11.438, 0.307, 0.103], [0.307, 11.604, -0.001], [0.103, -0.001, 11.439]], "sites_fractional": [["O", 0.9658, 0.0931, 0.9943], ["Sc", 0.2073, 0.3944, 0.9907], ["O", 0.648, 0.8059, 0.3857], ["B", 0.3329, 0.1442, 0.0064], ["O", 0.6394, 0.2027, 0.4993], ["O", 0.2047, 0.4204, 0.1866], ["O", 0.2509, 0.8588, 0.0994], ["O", 0.5248, 0.5923, 0.354], ["B", 0.5744, 0.4809, 0.6546], ["B", 0.6172, 0.9354, 0.808], ["O", 0.7675, 0.9812, 0.4873], ["O", 0.0689, 0.1026, 0.2779], ["N", 0.2444, 0.0538, 0.0029], ["O", 0.4916, 0.7921, 0.0678], ["Sc", 0.7152, 0.458, 0.0603], ["O", 0.7332, 0.2628, 0.2811], ["B", 0.8817, 0.5641, 0.5262], ["O", 0.9778, 0.3253, 0.2558], ["B", 0.2563, 0.9463, 0.6865], ["B", 0.463, 0.9539, 0.643], ["B", 0.4267, 0.5795, 0.2896], ["B", 0.292, 0.9605, 0.3133], ["Sc", 0.8796, 0.4735, 0.8102], ["B", 0.6064, 0.4298, 0.8653], ["B", 0.1876, 0.2909, 0.4442], ["B", 0.444, 0.955, 0.467], ["N", 0.6789, 0.0032, 0.8963], ["B", 0.96, 0.5088, 0.0598], ["Sc", 0.615, 0.1623, 0.929], ["B", 0.8806, 0.0631, 0.0653], ["O", 0.9477, 0.2499, 0.504], ["N", 0.6285, 0.367, 0.6306], ["O", 0.2518, 0.2377, 0.359], ["O", 0.884, 0.5223, 0.6377], ["B", 0.6318, 0.3189, 0.5145], ["O", 0.4387, 0.1152, 0.9529], ["O", 0.8415, 0.8613, 0.3295], ["O", 0.3805, 0.2835, 0.7232], ["N", 0.6922, 0.8152, 0.998], ["B", 0.3147, 0.4578, 0.1873], ["Sc", 0.3318, 0.7085, 0.0483], ["N", 0.3713, 0.8828, 0.6945], ["N", 0.2882, 0.7917, 0.8622], ["O", 0.8705, 0.8192, 0.8372], ["B", 0.0339, 0.1924, 0.5724], ["B", 0.4297, 0.6398, 0.5905], ["B", 0.9378, 0.748, 0.5477], ["B", 0.6628, 0.37, 0.3021], ["O", 0.1499, 0.2815, 0.8574], ["B", 0.9908, 0.8328, 0.8377], ["O", 0.136, 0.4374, 0.7126], ["O", 0.8152, 0.9694, 0.059], ["O", 0.528, 0.8668, 0.8759], ["O", 0.29, 0.0283, 0.2072], ["Sc", 0.5272, 0.7787, 0.2576], ["N", 0.6958, 0.8772, 0.7165], ["Sc", 0.2979, 0.1705, 0.6412], ["O", 0.8968, 0.3998, 0.0755], ["O", 0.1489, 0.4061, 0.4379], ["Sc", 0.1966, 0.2022, 0.202], ["B", 0.0918, 0.3524, 0.7788], ["O", 0.647, 0.4407, 0.2137], ["B", 0.982, 0.3286, 0.1337], ["B", 0.2568, 0.9732, 0.101], ["Sc", 0.0112, 0.9595, 0.6191], ["O", 0.5349, 0.9066, 0.5427], ["N", 0.6195, 0.4015, 0.4184], ["O", 0.8482, 0.1357, 0.1694], ["N", 0.5241, 0.5499, 0.5597], ["B", 0.1909, 0.7235, 0.8899], ["O", 0.3075, 0.2463, 0.0629], ["O", 0.0289, 0.9386, 0.8031], ["O", 0.3521, 0.6871, 0.5134], ["O", 0.3981, 0.0393, 0.5512], ["N", 0.1821, 0.9339, 0.3649], ["N", 0.0665, 0.7372, 0.8668], ["O", 0.9384, 0.5013, 0.4416], ["O", 0.4286, 0.6006, 0.9201], ["B", 0.4322, 0.3316, 0.8127], ["O", 0.694, 0.184, 0.7326], ["N", 0.4178, 0.6697, 0.7152], ["N", 0.8907, 0.8301, 0.6282], ["B", 0.5574, 0.5126, 0.4427], ["B", 0.735, 0.9292, 0.9806], ["O", 0.179, 0.8991, 0.6123], ["O", 0.0778, 0.2855, 0.0788], ["B", 0.6306, 0.2854, 0.7255], ["O", 0.8438, 0.6775, 0.5061], ["O", 0.6869, 0.2338, 0.0737], ["N", 0.2414, 0.0493, 0.7532], ["N", 0.7066, 0.7517, 0.2017], ["Sc", 0.71, 0.8188, 0.5451], ["B", 0.7391, 0.8054, 0.3018], ["B", 0.4336, 0.484, 0.9726], ["O", 0.0054, 0.1216, 0.6621], ["B", 0.3586, 0.7742, 0.7568], ["O", 0.3727, 0.4776, 0.2878], ["B", 0.8151, 0.8417, 0.7343], ["B", 0.0699, 0.6262, 0.9304], ["B", 0.5697, 0.8211, 0.9814], ["N", 0.1501, 0.2307, 0.5514], ["N", 0.4049, 0.9188, 0.36], ["N", 0.5633, 0.5172, 0.7742], ["Sc", 0.0515, 0.4756, 0.3024], ["B", 0.4712, 0.5989, 0.8041], ["O", 0.0475, 0.736, 0.5027], ["N", 0.5581, 0.3136, 0.8289], ["B", 0.8594, 0.9473, 0.4099], ["N", 0.1903, 0.6192, 0.968], ["N", 0.9908, 0.5341, 0.9425], ["Sc", 0.6645, 0.0735, 0.6058], ["Sc", 0.0297, 0.4043, 0.5787], ["O", 0.7583, 0.6164, 0.0444], ["B", 0.7487, 0.2114, 0.1696], ["Sc", 0.916, 0.1799, 0.3464], ["O", 0.3872, 0.673, 0.2274], ["O", 0.3617, 0.4876, 0.0796], ["Sc", 0.2119, 0.79, 0.4766], ["B", 0.0762, 0.0044, 0.3502], ["O", 0.5544, 0.4518, 0.9838], ["O", 0.3716, 0.404, 0.894], ["B", 0.7288, 0.7256, 0.0828], ["Sc", 0.0921, 0.0952, 0.871], ["Sc", 0.3629, 0.9653, 0.873], ["O", 0.7331, 0.4211, 0.8781], ["N", 0.9679, 0.0013, 0.4218], ["O", 0.9734, 0.3353, 0.7565], ["O", 0.9958, 0.553, 0.1608], ["O", 0.528, 0.0156, 0.7272]]}, "run_times": ["r²SCAN and HSE06 on the channel's crystal in our DFT code (4 atoms): 11 s on 16 vCPUs (Intel Xeon).", "melt, quench and vibrations of the glass with PET-MAD, 6 runs (129 atoms): 2,625 to 3,085 s each on 4 vCPUs (AMD EPYC).", "r²SCAN relaxation of the glass in our DFT code, 6 runs (129 atoms): 164 to 560 s each on 16 vCPUs (AMD EPYC, Intel Xeon).", "levels of the glass in our DFT code, once with HSE06 and twice with dielectric-dependent PBE0, 6 runs (129 atoms): 253 to 499 s each on 16 vCPUs (AMD EPYC).", "melt and quench of the insulator on the channel with PET-MAD, 10 runs (314 atoms): 795 to 2,002 s each on 16 vCPUs (AMD EPYC, Intel Xeon).", "r²SCAN relaxation of the stack in our DFT code, 10 runs (404 atoms): 683 to 1,502 s each on 16 vCPUs (AMD EPYC, Intel Xeon)."]}